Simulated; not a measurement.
{"formula": "CaMg2Ga4", "space_group": "C2/c", "property": "optical response and colour of a metal", "method": {"name": "r²SCAN", "program": "dft", "known_error": "In our tests on 21 metals, its reflectance near 633 nm missed the measured one by 4 percentage points in the median, but by 19 to 28 in copper, TiN and AuAl₂, and in an earlier test by 38 in VN."}, "notes": ["The spectrum is that of independent particles, without local fields or spin–orbit coupling. The free electrons' damping isn't calculated, but taken as 0.1 eV. The transitions between bands are smeared by 0.1 eV, and their lifetimes, which would smooth peaks and dips, are left out.", "A reflectance is a flat surface's at normal incidence, and the colour is that of its mirror reflection in daylight. They and ε are means over polarisations. The film is free-standing and has that mean ε, and the sunlight is AM1.5G. The sphere is far smaller than the wavelength, and a value for a range is a mean over photon energy. The dip is the lowest clear local minimum from 390 to 750 nm, and its place is only rough.", "The lowest plasmon is taken as the first energy at which ε₁ rises through zero with an ε₂ under 2, or under 5 if that zero is sharp. The strongest peak of energy loss can lie far higher. Over 8 eV ε₁ often grazes zero, so the plasmon can be many eV wide, and another zero could have counted. Its energy hasn't been tested against measurement."], "structure": {"cell": {"a": 16.402, "b": 5.98, "c": 6.04, "beta": 101.01}, "sites": [["Ca", "4e", 0, 0.2441, 0.25], ["Mg", "8f", 0.1944, 0.483, 0.5881], ["Ga", "8f", 0.0769, 0.264, 0.7894], ["Ga", "8f", 0.1586, 0.0066, 0.0863]], "relaxed_in": "r²SCAN", "starting_structure": "a calculated one from the Alexandria database"}, "values": {"unscreened_plasma_energy_of_free_electrons_eV": 4.01, "least_unscreened_plasma_energy_over_polarisations_eV": 3.28, "polarisation_of_plasmon_and_onset": "in the direction in which the crystal conducts best", "lowest_plasmon_eV": 12.96, "interband_onset_eV": null, "reflectance_percent": {"450 nm": 59, "550 nm": 58, "633 nm": 57, "650 nm": 58}, "permittivity_at_633_nm": {"ε1": -2.1, "ε2": 23}, "dip_in_reflectance": {"wavelength_nm": 490, "reflectance_percent": 57}, "interband_ε2": {"0.5 eV": 61, "0.75 eV": 48, "1 eV": 39, "1.25 eV": 30, "1.5 eV": 28, "2 eV": 23, "3 eV": 18, "5 eV": 4.9}, "plasmonic_quality_−ε1/ε2_at_633_nm": 0.09, "colour_CIELAB": {"L*": 80, "a*": 1, "b*": -1, "C*": 2}, "sunlight_absorbed_by_an_opaque_piece_percent": 38, "daylight_through_a_10_nm_film_percent": 20, "width_of_hyperbolic_range_eV": 0.0, "absorption_of_a_small_sphere_in_water_um2_per_um3": {"400 to 700 nm": 13, "700 to 1350 nm": 4.7}, "mean_interband_ε2_from_800_to_2500_nm": 39}, "ground_state": {"method": "r²SCAN", "program": "dft", "energy_above_hull_meV_per_atom": 38, "magnetic_order": "none"}, "notes_on_the_results": {"notes": ["The free electrons' plasma energy is 4.01 eV (4.8 perpendicular to the ab plane, 3.8 along b and 3.3 along a). The plasmon is given for light polarised in the direction in which the crystal conducts best. With the transitions between bands, the lowest plasmon lies at 12.96 eV, where that polarisation's ε₁ rises through zero and ε₂, with the free electrons' part, is 0.13.", "For light polarised in the direction in which the crystal conducts best, the ε₂ of the transitions between bands is already over 1 at 0.3 eV, the lowest energy that is looked at, so no onset is given. A clear window, in which it stays under 1 just above the plasmon, is looked for only where the plasmon lies under 5 eV.", "At 633 nm, by axis, ε is −6.2 + 23i at 3° from c, −0.36 + 28i nearly perpendicular to the bc plane and 0.33 + 18i along b. Depending on the polarisation, the reflectance runs from 52 to 61%, a contrast of 9 points.", "The absorption of a small sphere of it in water has no strong, clear peak between 0.5 and 5 eV, but rises to 88 μm² per μm³ by 5 eV. The sphere's plasmon needs ε₁ near −3.5 and a small ε₂.", "From 1.73 eV to 2.47 eV, ε₁ is negative for one polarisation and positive for another, and that is the widest of several such stretches. But to count as hyperbolic it has to be larger in size than ε₂ in both, and no such range is 0.05 eV wide. Within that stretch it comes nearest at 2.20 eV, where ε is −7.9 + 23i at 28° from c and 3.0 + 19i along b."]}, "run_times": {"this_property": ["r²SCAN single point with independent-particle optics (14 atoms, 243 k-points, 177 bands, k·p interpolation between the k-points): 83 s on 16 vCPUs (AMD EPYC)."]}}